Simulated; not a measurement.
{"material": "amorphous Cu₄₆Zr₄₆Al₈", "nominal_atomic_percent": {"Al": 8.0, "Cu": 46.0, "Zr": 46.0}, "how_its_cells_were_made": "The learned potential PET-MAD-S 1.6 cooled 6 melts of about 100 atoms (starting temperature 2000 to 2400 K) at 23 to 26 K/ps, with its pressure corrected to DFT's, to 45% of their starting temperature, and then to 300 K in a few ps. VASP, in r²SCAN at one k-point, without spin, then relaxed each glass's atoms and volume at 0 K. So fast a quench leaves more disorder than a real glass has, and the composition may really crystallise or unmix.", "cell": "Number 4 of 6. One cell's values scatter about the glass's.", "atoms_in_the_cell": {"Al": 8, "Cu": 46, "Zr": 46}, "structure": {"method": "A learned potential's quench, relaxed in r²SCAN by VASP.", "cubic_cell_side_angstrom": 11.989, "positions_angstrom": {"Al": [[7.22, 2.03, 5.25], [3.01, 2.15, 11.18], [10.08, 0.14, 0.21], [6.67, 7.55, 9.09], [4.31, 9.1, 1.49], [0.34, 6.48, 5.12], [8.1, 10.03, 3.41], [7.51, 7.41, 3.92]], "Cu": [[2.94, 2.21, 1.66], [0.16, 5.99, 7.71], [6.23, 10.66, 1.82], [6.19, 9.97, 8.15], [4.09, 5.48, 5.4], [2.38, 5.99, 9.07], [10.61, 9.92, 8.49], [11.48, 4.28, 5.96], [3.42, 4.59, 10.63], [8.72, 11.34, 10.38], [6.04, 0.28, 6.89], [9.79, 10.03, 5.33], [8.91, 3.93, 6.07], [11.69, 10.22, 1.07], [0.22, 5.69, 10.23], [6.94, 10.08, 5.67], [7.8, 5.69, 7.64], [1.83, 8.97, 1.64], [1.57, 0.58, 9.99], [2.61, 0.18, 5.73], [3.25, 1.65, 3.92], [0.12, 4.01, 3.64], [10.06, 6.14, 6.52], [11.24, 2.55, 11.12], [3.77, 2.94, 8.8], [6.77, 8.25, 1.59], [6.74, 0.32, 9.4], [0.83, 1.77, 2.97], [1.55, 9.82, 5.51], [6.96, 0.43, 11.91], [7.8, 2.95, 0.79], [11.49, 8.52, 6.6], [9.97, 7.72, 4.54], [8.29, 9.29, 9.37], [8.36, 10.37, 0.8], [5.48, 9.17, 3.75], [4.07, 4.37, 0.98], [8.13, 3.38, 3.34], [8.51, 11.99, 4.94], [1.27, 2.28, 5.29], [11.8, 2.32, 7.23], [9.4, 1.78, 7.23], [2.04, 1.44, 7.67], [9.97, 9.44, 11.19], [0.02, 10.61, 10.6], [8.04, 7.68, 11.45]], "Zr": [[4.21, 0.23, 9.2], [0.78, 8.23, 9.19], [5.43, 6.59, 11.54], [11.73, 11.77, 6.07], [6.62, 4.9, 5.24], [2.13, 4.42, 6.74], [10.49, 2.67, 1.74], [2.71, 6.82, 0.15], [2.92, 7.9, 3.96], [8.64, 2.09, 10.43], [4.39, 0.2, 0.77], [9.91, 7.18, 9.45], [5.45, 11.96, 4.16], [7.87, 0.84, 2.39], [0.26, 6.37, 2.23], [7.68, 4.98, 10.3], [9.82, 5.3, 3.77], [8.49, 11.37, 7.6], [10.32, 2.11, 4.71], [5.43, 2.95, 2.92], [10.74, 11.71, 3.06], [0.9, 0.64, 0.53], [5.65, 2.95, 11.01], [4.92, 6.33, 2.66], [4.16, 10.23, 6.25], [1.12, 3.34, 9.39], [10.08, 4.18, 8.57], [0.05, 7.88, 11.81], [2.65, 4.42, 3.52], [11.94, 9.05, 3.6], [5.46, 7.69, 6.19], [8.51, 8.18, 6.8], [3.9, 8.52, 9.14], [1.57, 10.63, 8.1], [1.22, 4.05, 0.6], [9.55, 8.01, 1.68], [2.46, 7.61, 6.84], [2.64, 10.15, 11.26], [2.23, 11.22, 3.14], [4.42, 2.46, 6.19], [6.92, 2.84, 8.07], [6.03, 9.9, 11.04], [10.22, 5.12, 11.96], [5.02, 5.3, 8.23], [7.44, 5.4, 1.63], [11.01, 0.65, 9.18]]}}, "density": {"method": "The volume that VASP's r²SCAN gave after the learned potential's quench.", "known_error": "Against 31 measured amorphous metals it was 3% high on average, and its root-mean-square error in a change was 9%.", "g_per_cm3": 7.07}, "resistivity": {"method": "Calculated by the Kubo–Greenwood formula, in r²SCAN without spin, by our plane-wave PAW DFT code, at 500 eV on a shifted 3×3×3 mesh. The formula's delta function is broadened to a half-width of 0.1 eV at 1/e of its height. The conductivity is averaged over the axes. The structure is VASP's relaxed one, with no thermal motion, so the temperature enters only by the Fermi function. Spin–orbit coupling, localisation beyond the cell, and a real sample's impurities, voids and surfaces are left out.", "known_error": "It narrowly missed our bar on 93 measured amorphous metals with under 40% of Mn, Fe and Co. It was about 10% low on average, and the root-mean-square error of the logarithm was 26% (32% among films), against 53% for one constant. By a split made afterwards, the 71 that are based on transition metals give 21% against 28%, with 83% of clearly different pairs in the right order, where our bar is 85%. All ten that measure over 300 µΩ cm came out at 0.4 to 0.7 of that. Only one of the 93 held nitrogen, and none was a boride or phosphide of an early transition metal.", "at_300_k_microohm_cm": 166.0, "at_other_broadenings_microohm_cm": {"0.05 eV": 180.0, "0.2 eV": 167.0, "0.4 eV": 161.0}, "notes_on_the_results": {"cautions": ["Among the checked alloys that were calculated at 100 to 200 µΩ cm, one constant did as well as this method (22%), so a small difference from another such alloy may not be real."]}}, "density_of_states": {"method": "Our sums over the same levels, in r²SCAN without spin, by our plane-wave PAW DFT code, each broadened by exp(−x²/s²) with s = 0.15 eV, and counting both spins.", "known_error": "It wasn't checked against measurements. A measured Sommerfeld coefficient is larger than the bare one, by the electrons' coupling to vibrations and spins.", "at_the_fermi_level_per_ev_and_atom": 0.75}, "run_times": ["r²SCAN ground state and Kubo–Greenwood sums in our DFT code (100 atoms): 251 s on 16 vCPUs (AMD EPYC)."]}